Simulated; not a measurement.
{"formula": "U3O8", "space_group": "Cmcm", "property": "magnetic ordering temperature, exchange couplings and magnons", "method": {"name": "r²SCAN+U (U = 1 eV on uranium) fit to collinear orders' energies, with a classical Monte Carlo", "program": "The DFT code and UppASD 6.0.2", "known_error": "Our tests had too few crystals with such spins to give its error."}, "notes": ["The couplings are from the energies of collinear orders, with the relaxed crystal held. 18 runs were made, in cells of up to 44 atoms. The k-meshes have 18 to 36 points.", "The Curie–Weiss temperature is much rougher than an ordering temperature, and can have the wrong sign where couplings compete.", "With the same couplings, quantum spins S would have mean-field and Curie–Weiss temperatures (S + 1)/S times as large as these classical ones.", "With a U the couplings and magnons may still be too strong. Classical spins order too low, which can hide that in the temperature.", "An element's sites are numbered as they come in the structure.", "The remaining notes are on the crystal's structure and ground state.", "The ground state's moments on uranium are the spins alone, without the orbital moments that spin–orbit coupling brings. The real moments on uranium, and their order, may be quite different, or they may vanish.", "In our tests on UO₂, CeO₂ and CeF₃, the gap in r²SCAN+U was about 1 to 3 eV too narrow (against the measured gaps in Chen and Kaltsoyannis, J. Phys. Chem. C 126, 11426, 2022; Lukens et al., Chemical Science, 2023; and Itoh et al., Journal of Luminescence, 2009).", "With spin–orbit coupling a gap in r²SCAN+U is usually too narrow, so it needn't be nearer the real one than the gap without.", "r²SCAN+U can choose the wrong magnetic order, or give one to a crystal that really has none."], "caution": "The crystal's structure or ground state is in some doubt; see the notes after the results.", "structure": {"cell": {"a": 7.084, "b": 11.513, "c": 8.336}, "sites": [["U", "4c", 0, 0.0113, 0.25], ["U", "4c", 0, 0.3332, 0.25], ["U", "4c", 0, 0.6509, 0.25], ["O", "4a", 0, 0, 0], ["O", "4c", 0, 0.8308, 0.25], ["O", "8f", 0, 0.3486, 0.5216], ["O", "8g", 0.1818, 0.1896, 0.25], ["O", "8g", 0.1826, 0.4779, 0.25]], "relaxed_in": "r²SCAN+U (U = 1 eV on uranium)", "starting_structure": "a measured one from the Crystallography Open Database"}, "values": {"neel_temperature_K": null}, "ground_state": {"method": "r²SCAN+U", "program": "dft", "energy_above_hull_meV_per_atom": 0, "magnetic_order": "antiferromagnetic"}, "notes_on_the_results": {"notes": ["Because of the f moments of U, none of the figures below is given as a value.", "They are fitted to E = −Σ J e·e over pairs of unit vectors, so a positive J favours parallel spins. There are 11 couplings, out to 7.1 Å, which take in those of longer bonds. Of the couplings, 7 are too small to tell from none, and taken as none. The fit misses the energies by 0.03 meV per spin, where those energies span 7.2 meV per spin. The spins are U1 1.0 and U2 1.0 μB, by the orders' net moments. Spin–orbit coupling is left out, and the functional describes the f moments of U badly, so what follows may be far from the truth.", "The chief couplings in meV, each with the first atom's number of such neighbours and how their spins lie: U1–U2 +0.22 (1 at 3.71 Å, parallel), −1.14 (2 at 4.09 Å, opposed); U1–U1 −4.33 (2 at 4.18 Å, opposed); U2–U2 −0.28 (4 at 6.76 Å, opposed).", "All of one atom's couplings add up to: U1 +11.2, U2 +3.61 meV. In such a sum each counts as positive where it favours this order. In the model, parallel spins lie 7.2 meV per spin above this order, with the structure held.", "In the model this order is stable against every small turn, so no spiral, canting or other order lies lower.", "In a classical Monte Carlo (UppASD) it orders at 16 K, against 36 K in mean field. The Curie–Weiss temperature is −27 K for these classical spins.", "Magnons, by UppASD's linear spin-wave theory without anisotropy: their band is 22 meV wide, and long waves travel at 5.5 km/s in the fastest direction and 3.2 in the slowest.", "The remaining notes are on the crystal's structure and ground state.", "The ground state's band edges weren't searched for again with spin–orbit coupling, so its gap with that may be too wide."]}, "run_times": {"this_property": ["r²SCAN+U single point, 12 runs (44 atoms, 18 k-points, spin-polarised): 69 s to 2.5 min each on 16 vCPUs (AMD EPYC), summing to 19 min.", "r²SCAN+U single point, 6 runs (22 atoms, 36 k-points, spin-polarised): 62 s to 2.0 min each on 4 vCPUs (AMD EPYC), summing to 9.7 min.", "UppASD, classical Heisenberg Monte Carlo temperature scan with the model's ground state and spin waves (8 spins and 24 couplings per cell, supercells of some thousands of spins): 27 s on 16 vCPUs (AMD EPYC).", "Together these used 5.8 vCPU-hours."]}}